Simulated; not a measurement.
{"formula": "BaGeTeO6", "space_group": "P-6c2", "property": "point defect", "of": {"defect": "N on O's site"}, "method": {"name": "r²SCAN supercell at one k-point, searched from several starting structures in PBEsol, corrected for its size, and set against HSE06's band edges", "program": "VASP 6.6.1, with our DFT code for the band edges and the permittivity, and pydefect 0.10.1 for the correction", "known_error": "Twenty-four acceptors' levels were 0.26 eV from measured ones on average, and mostly too deep; formation energies were 0.5 eV off for Schottky and Frenkel pairs, nearly all in halides, and a like calculation of neutral oxygen vacancies was 0.8 eV off."}, "notes": ["Charges from +1 to −1 were calculated, in a supercell of 72 atoms whose images lie 10.2 Å apart. There, at one mean-value k-point, away from Γ, VASP relaxed eleven defect structures with PBEsol, and then, with r²SCAN, the best at each charge that the defect held. A relaxation stops, often at its first step in the second functional, once it is predicted to gain under 4 meV more in the first or 8 meV in the second, and that gain is counted. One that runs out of steps may have up to 50 meV left. The size correction (after Kumagai and Oba) uses a static permittivity of 7.7 to 9.7 by axis.", "N₂ and O₂ are taken as no richer than at 1000 K and 1 bar, and all else is at 0 K.", "Each charge's spin was chosen at a k-point that splits degenerate levels, and in PBEsol unless another came close there, so a higher one may be the true one. Only the nearest neighbours are listed, so longer bonds may be left out. HSE06 often makes so wide a gap too narrow, by a few tenths of an eV or, in the widest, by over 2 eV, so levels may lie further from one edge or both than is given, and one just inside the true gap may be missed. The edges' error also passes into the formation energies of charged states, and of those with a shallow or localised carrier.", "The remaining notes are on the crystal's structure and ground state.", "The gap in r²SCAN is typically 20 to 30% too narrow, by our tests."], "structure": {"cell": {"a": 5.109, "c": 11.669}, "sites": [["Ba", "2b", 0, 0, 0.25], ["Ge", "2c", "1/3", "2/3", 0], ["Te", "2e", "2/3", "1/3", 0], ["O", "12l", 0.0039, 0.3885, 0.093]], "relaxed_in": "r²SCAN", "starting_structure": "a calculated one from the Open Quantum Materials Database"}, "values": {"host_band_gap_eV": 4.95, "stable_charges": [1, 0, -1], "transition_levels": [{"charges": "+1/0", "above_valence_band_eV": 1.31, "below_conduction_band_eV": 3.64}, {"charges": "0/-1", "above_valence_band_eV": 2.91, "below_conduction_band_eV": 2.04}], "formation_energy_with_fermi_level_at_valence_band_top_eV": {"+1": 2.9, "0": 4.21, "-1": 7.12}, "formation_energy_with_fermi_level_in_mid_gap_eV": 4.21, "growth_for_these_energies": {"favours_the_defect": "most", "chemical_potentials_from_elements_at_0_K_eV": {"N": -1.03, "O": -1.56}, "in_equilibrium_with": ["N₂ gas at 1000 K and 1 bar", "solid BaGe₄O₉ from the Materials Project", "solid Ba₃Te₄O₁₁ from the Materials Project"]}, "unpaired_electrons": {"+1": 2, "0": 1, "-1": 0}, "capture_of_a_carrier": {"charge_before": -1, "captures": "hole", "zero_phonon_line_eV": 2.91, "relaxation_energy_eV": 1.15, "mean_phonon_energy_meV": 59, "huang_rhys_factor": 19.3, "classical_barrier_to_nonradiative_capture_eV": 0.68, "emission_peak_if_radiative_eV": 1.76, "emission_width_at_300_K_eV": 0.68}}, "ground_state": {"method": "r²SCAN", "program": "our DFT code", "energy_above_hull_meV_per_atom": 0, "magnetic_order": "none"}, "notes_on_the_results": {"notes": ["Aligned by the mean electrostatic potential, HSE06's valence-band top lies 0.79 eV below r²SCAN's, and its conduction-band bottom 0.33 eV above r²SCAN's, whose gap is 3.82 eV with the supercell's settings. These values leave out spin–orbit coupling, which hardly changes the ground state's gap. Unless it is said below, a deep level stays put while those edges move, so its depth changes by that edge's shift.", "At a charge of −1, it has 1 Ge at 1.87 Å, 1 Te at 1.92 Å and 1 Ba at 2.64 Å, where O had 1 Ge at 1.91 Å, 1 Te at 1.93 Å and 1 Ba at 2.69 Å. At a charge of 0, with one unpaired electron and 82% of the atoms' spin on one N, it has 1 Ge at 1.95 Å, 1 Te at 2.02 Å and 1 Ba at 2.75 Å, where O had 1 Ge at 1.91 Å, 1 Te at 1.93 Å and 1 Ba at 2.69 Å. At a charge of +1, with two unpaired electrons and 70% of the atoms' spin on one N, it has 1 Ge at 2.02 Å, 1 Te at 2.06 Å, 1 O at 2.30 Å and 1 Ba at 2.90 Å, where O had 1 Ge at 1.91 Å, 1 Te at 1.93 Å, 1 O at 2.46 Å and 1 Ba at 2.69 Å.", "At a charge of −1 the defect can capture a hole from the valence-band top, which frees 2.91 eV. The atoms then move, by 2.8 amu^½ Å in mass-weighted distance, and give 1.15 eV to phonons, so the emission peaks at 1.76 eV. Of that relaxation, 0.39 eV is the correction for the cell's size, mostly for the ions' polarisation beyond it. The motion and its forces are only those within the cell. By the forces that set off that motion, the phonons' mean energy is 59 meV, and so the Huang–Rhys factor is 19. That makes the band 0.61 eV wide at half its height in the cold, and 0.68 eV at 300 K. The two states' parabolas cross 0.68 eV up, which is the classical barrier to capture without light. Any error in HSE06's gap passes into these energies. Stiff modes rule the phonons' mean energy, so the Huang–Rhys factor is a lower bound. The hole is taken from its band's edge, though by this method it first traps itself in this crystal, by 0.85 eV, which would lower the zero-phonon line by as much. In our tests in GaN, this method's emission peaks were 0.15 to 0.9 eV too low."]}, "run_times": {"this_property": ["Our DFT code, r²SCAN single point (18 atoms, 50 k-points): 15 s on 4 vCPUs (AMD EPYC).", "Our DFT code, HSE06 single point with band energies (18 atoms, 32 k-points, bands at 1 k-point): 45 s on 16 vCPUs (AMD EPYC).", "Our DFT code, r²SCAN single point with band energies (18 atoms, 108 k-points, bands at 4 k-points): 20 s on 4 vCPUs (AMD EPYC).", "Our DFT code, r²SCAN DFPT Γ-point phonons, permittivity and Born charges with their ground state (18 atoms, 50 k-points, further k-points of its own for the field's response): 74 s on 16 vCPUs (Intel Xeon).", "pydefect, finite-size charge corrections, 11 runs: 2 to 3 s each on 4 vCPUs (AMD EPYC), summing to 24 s.", "Its runs, timed or not, include those on the perfect crystal, and any on an element, but not those behind its hull of competing phases."]}}